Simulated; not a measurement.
{"formula": "V2Ni8Rh", "space_group": "C2/m", "property": "magnetic moments under pressure", "method": {"name": "r²SCAN, from cells of slightly less and more volume with the shape and atoms relaxed, at 0 K", "program": "dft", "known_error": "In our tests of r²SCAN on three strongly magnetic metals, the net moment's fall with pressure was within 12% of the measured one in two of them, but three times too small in YFe₂, and in 29 crystals whose d ln m/d ln V was 1 or more, another meta-GGA found no magnetic order in half, and typically differed by a factor of two in the rest."}, "notes": ["The remaining notes are on the crystal's structure and ground state.", "r²SCAN can give a metal moments that are too large, or that the real one lacks, and can choose the wrong order."], "structure": {"cell": {"a": 12.809, "b": 3.519, "c": 5.644, "beta": 105.75}, "sites": [["V", "4i", 0.3609, 0, 0.8122], ["Ni", "4i", 0.0895, 0, 0.4582], ["Ni", "4i", 0.1836, 0, 0.9038], ["Ni", "4i", 0.2695, 0, 0.366], ["Ni", "4i", 0.4513, 0, 0.2744], ["Rh", "2a", 0, 0, 0]], "relaxed_in": "r²SCAN", "starting_structure": "a calculated one from the Alexandria database"}, "values": {"log_moment_slope_with_log_volume": 4.25, "hydrostatic_bulk_modulus_GPa": 228}, "ground_state": {"method": "r²SCAN", "program": "dft", "energy_above_hull_meV_per_atom": 33, "magnetic_order": "ferromagnetic"}, "notes_on_the_results": {"notes": ["With 2% less and more volume (steps of 0.02 in ln V), and the shape and atoms relaxed, in the same magnetic order, the pressure changes by +4.79 and −4.34 GPa, which is a bulk modulus of 228 GPa. Each 1% of volume changes a by 0.33%, b by 0.32% and c by 0.35%, and the angles too.", "The integral of the spin density's size, which is 0.41 μB per atom, changes by −8.24% when squeezed and by +8.78% when stretched, so d ln m/d ln V is 4.25. The net moment changes by −0.107 and +0.087 μB per formula unit."]}, "run_times": {"this_property": ["r²SCAN relaxation in a fixed cell, 9 runs (11 atoms, 800 k-points, spin-polarised): from 34 s (1 step) to 88 s (4 steps) on 16 vCPUs (Intel Xeon), summing to 8.8 min."]}}